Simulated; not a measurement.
{"formula": "ErTiSi", "space_group": "P4/nmm", "property": "relaxed structure and formation energy", "method": {"name": "r²SCAN", "program": "our DFT code", "known_error": "On compounds of trivalent lanthanides with 4f in the core in our tests, it missed measured volumes by 1.5% and five formation enthalpies by 0.1 eV per atom on average. Its competing phases and elements may have used one too. Put on one zero, their energies agreed within 0.13 meV per atom in nine of ten, but about one magnetic run in fifty ended in another state."}, "notes": ["A learned potential took the relaxation's first steps, and DFT finished it. No distortion of lower symmetry was looked for, except any that an order of spins or orbitals brings, so the crystal may be unstable against one.", "The hull is built from a list of measured and predicted phases of these elements, in the same method. Most of those were relaxed by a learned potential and then loosely by DFT, which in a few left the potential's cell as it was.", "The states at the Fermi level are averaged over about 0.1 eV.", "Our list of phases has no other structure of this formula, so none was compared.", "Er is calculated as trivalent, with its 4f electrons held in the core, so their moment and levels are left out. Its PAW file is pslibrary's, regenerated with an added f projector that was set by agreement with VASP.", "Holding 4f in the core leaves false steps in formation energy from one lanthanide to the next. The energy above the hull mostly cancels these steps. A frozen 4f shell overstates the lanthanides' contraction. In our r²SCAN tests against measured cells, insulators' volumes were typically 2% too large with Pr or Nd and 1 to 2% too small with Dy to Tm, against 0.5% too large with Y, La or Lu.", "r²SCAN can give a metal moments that are too large, or that the real one lacks, and can choose the wrong order."], "structure": {"origin_choice": 2, "cell": {"a": 3.993, "c": 7.561}, "sites": [["Er", "2c", 0.25, 0.25, 0.3481], ["Ti", "2a", 0.75, 0.25, 0], ["Si", "2c", 0.25, 0.25, 0.7588]], "relaxed_in": "r²SCAN", "before_relaxation": {"source": "a calculated one from the Materials Project", "space_group": "P4/nmm", "origin_choice": 2, "cell": {"a": 3.99, "c": 7.567}, "sites": [["Er", "2c", 0.25, 0.25, 0.3481], ["Ti", "2a", 0.75, 0.25, 0], ["Si", "2c", 0.25, 0.25, 0.7586]]}}, "values": {"formation_energy_eV_per_atom": -0.747, "energy_above_hull_meV_per_atom": 0, "band_gap_eV": 0.0, "states_at_fermi_level_per_eV_per_atom": 0.41, "unenhanced_sommerfeld_coefficient_mJ_per_K2_per_mol_of_atoms": 0.97, "density_g_per_cm3": 6.7, "volume_Å3_per_atom": 20.09, "magnetic_order_without_4f_moments": "ferromagnetic", "kind_of_order_is_decided_in_this_method": true, "net_moment_without_4f_moments_μB_per_formula_unit": 0.48, "dimensions_of_bonding": 3, "is_polar": false, "nearest_neighbours_Å": {"Ti–Si": 2.7, "Er–Si": 2.94}, "neighbours": {"Er": "5 Si (4 at 2.94 and 1 at 3.11 Å), 4 Ti at 3.30 Å and 4 Er at 3.64 Å", "Ti": "4 Si at 2.70 Å, 4 Ti at 2.82 Å and 4 Er at 3.30 Å", "Si": "4 Ti at 2.70 Å and 5 Er (4 at 2.94 and 1 at 3.11 Å)"}, "shortest_distances_of_other_pairs_Å": {"Si–Si": 3.99}, "lowest_mixture_of_other_formulas": [{"formula": "Ti5Si3", "space_group": "P6_3/mcm", "share_of_atoms": 0.533, "formation_energy_eV_per_atom": -0.802, "structure_is_from": "the Materials Project"}, {"formula": "Er5Si3", "space_group": "P6_3/mcm", "share_of_atoms": 0.356, "formation_energy_eV_per_atom": -0.794, "structure_is_from": "the Materials Project"}, {"formula": "Er", "space_group": "R-3m", "share_of_atoms": 0.111, "formation_energy_eV_per_atom": -0.02, "lies_below_the_elements_reference": true, "has_5d_moments_that_the_reference_lacks": true, "structure_is_from": "the Materials Project"}], "energy_above_that_mixture_meV_per_atom": -34}, "measured": ["The measured magnetic order of its Er atoms is antiferromagnetic, at low temperature (quoted by Gupta and Suresh, arXiv:1408.3238, 2014). The calculation holds the 4f electrons of Er in the core, and so leaves out their moments.", "The measured ordered moment of its Er atoms is 8.4 ± 0.5 μB, at 2 K, by neutron diffraction, on a powder (Klosek, thesis, 2002). The calculation holds the 4f electrons of Er in the core, and so leaves out their moments.", "The measured Néel temperature of its Er atoms is 50 K (quoted by Gupta and Suresh, arXiv:1408.3238, 2014). The calculation holds the 4f electrons of Er in the core, and so leaves out their moments.", "A real order can be non-collinear, or repeat over a longer distance than any of the few arrangements that are calculated.", "An ordered moment that is measured by neutrons includes the orbital part, and in an antiferromagnet is lowered by zero-point fluctuations of the spins, while a calculated one is the spin within a sphere."], "notes_on_the_results": {"notes": ["The formation energy is relative to hcp Er (taken without spin, though weak 5d moments would lower it by about 20 meV per atom), ω-Ti (lower in r²SCAN than its usual form) and diamond Si.", "The relaxed crystal is itself among the listed phases, one from the Materials Project, and the Materials Project or the COD lists a sample in its space group."]}, "run_times": {"relaxation_and_ground_state": ["The learned potential PET-OMat, first guess at the structure, which DFT may not use (6 atoms): 9 s on 4 vCPUs (AMD EPYC).", "Our DFT code, r²SCAN single point, 10 runs: from 5 s (6 atoms, 384 k-points, light settings) to 27 s (6 atoms, 784 k-points, spin-polarised) on 4 vCPUs (AMD EPYC), summing to 2.0 min.", "Our DFT code, r²SCAN single point, 5 runs (spin-polarised): from 10 s (12 atoms, 192 k-points, light settings) to 29 s (24 atoms, 196 k-points) on 16 vCPUs (AMD EPYC), summing to 78 s.", "Our DFT code, r²SCAN relaxation, 3 runs (spin-polarised): from 9 s (6 atoms, 300 k-points, 6 steps) to 17 s (24 atoms, 98 k-points, 4 steps) on 16 vCPUs (AMD EPYC), summing to 41 s.", "Our DFT code, r²SCAN single point, 2 runs (spin-polarised, light settings): 37 s (12 atoms, 196 k-points) and 60 s (6 atoms, 384 k-points) on 4 vCPUs (AMD EPYC).", "Our DFT code, r²SCAN single point, 4 runs (spin-polarised, light settings): from 11 s (12 atoms, 200 k-points) to 41 s (24 atoms, 96 k-points) on 16 vCPUs (AMD EPYC), summing to 90 s.", "Our DFT code, r²SCAN single point with band energies (6 atoms, 784 k-points, bands at 186 k-points, spin-polarised): 13 s on 16 vCPUs (AMD EPYC).", "Together these used 74 vCPU-minutes."]}}